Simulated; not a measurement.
{"film": "amorphous Ga–Zn oxide (Ga:Zn = 5:1)", "defect": "an added water molecule", "series": "Water molecules in amorphous Ga–Zn oxide (Ga:Zn = 5:1), from site to site", "method": "Plane-wave PAW DFT in our DFT code, at the one k-point (¼, ¼, ¼) and at the film's own fixed lattice. r²SCAN found the structures, with the middle of a smooth cutoff at 330 eV in the searches and then at 540 eV. HSE06, DD-PBE0 and HISS are single points at those structures, at 510 eV. DD-PBE0 has 1/ε∞ = 0.309 of exact exchange, by the film's calculated ε∞, and HISS is a double range-separated hybrid. An even number of electrons was relaxed without spin, and then tested for a lower magnetic state in r²SCAN, but not in the hybrids. \"HSE06, relaxed\" is no single point, but has each structure converged again in HSE06. At each charge DFT relaxed starting structures about the site. Where a first round of those gave a form of the wanted sort, with an even number of electrons, a learned potential proposed more. The lowest form of that sort was taken, which needn't be the lowest in the cell. Where hops were searched, it then settled, step by step, into any lower minimum that it reaches with its charge kept, either over less than 0.2 eV or, if that minimum is no hop away, by a way no higher than its lowest hop. The film wasn't annealed about it. Only the neutral molecule was searched, whole or split into two hydroxyls. For those, each H in turn was also tried on every O within 6 Å of the chosen one, so they needn't be neighbours. The first starts lay within about 3.5 Å of the chosen O, and were followed wherever they relaxed to. No dispersion correction was added, which would lower a molecule's energy in the film. Its turning and rattling are treated as harmonic vibrations, which is crude in a wide void. A formation energy counts from the free molecule at rest. The edges are from a 2×2×2 mesh through Γ. Electrons that spread over more than a quarter of the atoms are the band's, and give no value. Atoms' charges and spins, lengths and harmonic wavenumbers are r²SCAN's, the last with all but the defect's own atoms held. A free energy adds the ideal gases, those atoms' modes and an O₂'s spin states, less the chosen O's three modes for each O of the film that those atoms include or replace, and no other change in the film's vibrations or edges. To see whether the glass itself had relaxed, each of r²SCAN's forms was undone and relaxed, which can miss a gain. A form one hop away wasn't, and may include one. It's the end of a hop that was recorded, and others may end lower. In, Ga and Zn count as bonded to O, F or N within 2.65, 2.35 and 2.5 Å, and to Cl within 0.35 more. Two anions are bonded within 2.1 Å, or 2.3 with Cl. A metal's count of O leaves out an added O₂. Its bond to O is broken or made if it passes that length by 0.15 Å on both sides. Coordinates are in Å from the middle of the defect's anions, or from the O that has most of a lone hole, as are a form's distances to the chosen site and to other forms. The film's change leaves out any atom that is added or taken out, with its bonds.", "film's_making": "The film is modelled by 8 cubic, periodic and stoichiometric cells of 174 atoms, with no surface and no hydrogen of their own. A learned potential cooled each from a melt, at 10 K/ps from 1,900 to 700 K, at no pressure. r²SCAN relaxed the cells to zero pressure, though a cube keeps a shear stress of about 1 GPa, and aged them: it put a vacancy (neutral, and +2) or a proton at each O, or a hydride beside each metal atom, relaxed, undid that and relaxed again, and kept any form that was over 0.04 eV lower with no O–O or metal–metal bond. A wider search can still find lower ones. A sputtered or ALD film isn't made so, and its structure may differ.", "known_errors": "At 30 sites of ten such defects in three compositions, r²SCAN's search was repeated with up to twice the starts and other random shakes. Of their 55 forms, 51 kept their energy within 0.05 eV. The other four differed by 0.3 to 0.5 eV (20 to 35% of r²SCAN's mean gap), two each way, so a search can miss a lower form. In cells four times as large, relaxed again in r²SCAN at the lower cutoff and with no new search, 55 formation energies moved by 0.13 eV, and 39 levels by 0.12 (root mean squares; both about 9% of that gap). Those of charged added O, of two holes and of two trapped electrons moved by up to 0.5. At the same structures, 16 r²SCAN levels differed in VASP by 0.04 eV, and 47 formation energies by 0.08 (root mean squares; 3 and 6% of that gap).", "lab_check": "No energy or level of this defect in an amorphous film was compared with a measurement, so those and their trends with composition are unchecked. In crystals, the enthalpies of making Zn(OH)₂, GaOOH and In(OH)₃ from their metals' oxides and water vapour were compared with measured ones, at 298 K and with r²SCAN's harmonic modes. HSE06's were 20% off (0.14 eV for each H₂O; a root mean square), within our bar of 0.2 eV, DD-PBE0's 19%, HISS's 18% and r²SCAN's 6%. HSE06's changes between metals were off by 97% of the measured changes (0.2 eV), which misses our bar of 50%, mostly as it binds GaOOH's water too weakly. The other hybrids' were about as far off, and r²SCAN's by 25%.", "cell": {"atoms": "Ga60 Zn12 O102", "side_Å": 12.77, "film's_density_g/cm³": 5.2}, "site": "cell 1, site 98, an O that was chosen beside its cell's widest void", "cell's_gap_eV": {"r²SCAN": 2.16, "HSE06": 3.38, "DD-PBE0": 4.69, "HISS": 4.34, "HSE06, relaxed": 3.43}, "charges": [{"charge": "0", "starting_structures": "185", "it_is": "two hydroxyls", "its_anions": [{"atom": "O", "its_metals_(and_how_many_O_each_has)": "Ga at 1.91 Å (5 O), Zn at 2.08 Å (5 O)", "Bader_charge_e": -1.27}, {"atom": "O", "its_metals_(and_how_many_O_each_has)": "Ga at 1.95 Å (5 O), Zn at 2.08 Å (5 O), Ga at 2.09 Å (5 O)", "Bader_charge_e": -1.27}], "hydrogen": [{"nearest_O_Å": 0.965, "next_O_Å": 2.45, "between_those_O_Å": 2.63, "nearest_O's_metals": "Ga at 1.95 Å (5 O), Zn at 2.08 Å (5 O), Ga at 2.09 Å (5 O)", "other_H_Å": 4.473, "Bader_charge_e": 0.6}, {"nearest_O_Å": 0.97, "next_O_Å": 2.28, "between_those_O_Å": 3.18, "nearest_O's_metals": "Ga at 1.91 Å (5 O), Zn at 2.08 Å (5 O)", "other_H_Å": 4.473, "Bader_charge_e": 0.59}], "from_the_chosen_site_Å": 3.84, "film's_change": {"furthest_move": "O by 0.77 Å", "move_over_0.5_Å": "2 O", "bonds_broken": "1 Ga–O", "bonds_made": "2 Ga–O"}, "its_own_atoms'_wavenumbers_cm⁻¹": [3761, 3662, 1002, 797, 656, 606, 502, 490, 387, 366, 271, 234], "formation_energy_eV": {"r²SCAN": -0.78, "HSE06": -0.46, "DD-PBE0": -0.55, "HISS": -0.62, "HSE06, relaxed": -0.46}, "to_add_for_a_free_energy_eV": {"against": "0.01 bar of H₂O", "100 °C": 0.85}, "lowest_form_of_the_other_sort": {"it_is": "a whole molecule", "its_anions": [{"atom": "O", "its_metals_(and_how_many_O_each_has)": "Ga at 2.10 Å (5 O)", "Bader_charge_e": -1.28}], "hydrogen": [{"nearest_O_Å": 0.981, "next_O_Å": 1.81, "between_those_O_Å": 2.72, "nearest_O's_metals": "Ga at 2.10 Å (5 O)", "other_H_Å": 1.645, "Bader_charge_e": 0.63}, {"nearest_O_Å": 0.993, "next_O_Å": 1.68, "between_those_O_Å": 2.62, "nearest_O's_metals": "Ga at 2.10 Å (5 O)", "other_H_Å": 1.645, "Bader_charge_e": 0.64}], "from_the_chosen_site_Å": 2.1, "film's_change": {"furthest_move": "O by 0.42 Å"}, "atoms_within_3.5_Å_xyz": "O 0.00 0.00 0.00; H 0.59 -0.45 -0.64; H 0.37 0.87 0.31; Ga -2.01 -0.13 -0.61; O -1.56 -1.96 -0.11; O 0.89 2.00 1.43; O -1.71 1.71 -1.14; O 1.09 -1.87 -1.65; Ga -1.06 -2.21 1.66; O -2.02 1.09 1.93; Ga -0.51 -2.88 -1.38; O -0.73 -0.99 2.99; Ga 2.37 1.01 1.99; O 1.94 0.85 -2.49; O -2.21 -0.48 -2.38; O 3.06 1.25 0.19; Ga -0.78 2.47 2.10; O 0.57 -2.99 1.41; O 1.88 -0.59 2.75", "its_own_atoms'_wavenumbers_cm⁻¹": [3406, 3142, 1578, 970, 709, 622, 342, 279, 184], "formation_energy_eV": {"r²SCAN": -0.39, "HSE06": -0.07, "DD-PBE0": -0.1, "HISS": -0.14, "HSE06, relaxed": -0.07}, "to_add_for_a_free_energy_eV": {"against": "0.01 bar of H₂O", "100 °C": 0.84}}}], "two_hydroxyls_over_the_whole_molecule_eV": {"r²SCAN": -0.39, "HSE06": -0.4, "DD-PBE0": -0.45, "HISS": -0.48, "HSE06, relaxed": -0.39}, "note_on_the_runs": "A run of rough relaxations has up to four, with the time of all and the steps of the longest.", "run_times": ["rough r²SCAN relaxations of a search, in our DFT code, 51 runs (174 to 177 atoms): 63 to 1,724 s each on 4 vCPUs (AMD EPYC, Intel Xeon).", "relaxations with a learned potential, and not DFT (177 atoms): 8 s on one shared H100.", "r²SCAN relaxation and single point, in our DFT code, 3 runs (174 to 177 atoms): 200 to 324 s each on 8 vCPUs (AMD EPYC, Intel Xeon).", "single points in HSE06, DD-PBE0, HISS, with the search for lower states, in our DFT code, 3 runs (174 to 177 atoms): 39 to 41 s each on one H100.", "HSE06 relaxation and single point, in our DFT code, 3 runs (174 to 177 atoms): 22 to 34 s each on one H100.", "r²SCAN force constants by finite differences, in our DFT code, 3 runs (174 to 177 atoms): 215 to 857 s each on 8 vCPUs (AMD EPYC).", "the molecule H₂O in each method, with its modes, in our DFT code (3 atoms): 202 s on 8 vCPUs (AMD EPYC).", "single points in r²SCAN, HSE06, DD-PBE0, HISS, with the search for lower states, in our DFT code (174 atoms): 123 s on one H100.", "single points in HSE06, with the search for lower states, in our DFT code (174 atoms): 44 s on one H100."]}